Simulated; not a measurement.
{"formula": "SrLaFeVO6", "space_group": "P1", "property": "band gap and magnetic moments under pressure", "method": {"name": "r²SCAN+U (U = 2.5 eV on Fe and 1 eV on V), from cells of slightly less and more volume with the shape and atoms relaxed, at 0 K", "program": "dft", "known_error": "In our tests of r²SCAN on nine mostly stiff crystals without moments, the gap's dE/d ln V was on average 1.0 eV from the measured one and its dE/dP 7 meV per GPa, though a soft crystal's error per GPa can be many times that, and those tests say nothing of a magnet's slopes."}, "notes": ["The remaining notes are on the crystal's structure and ground state.", "In our tests on oxides, the gap in r²SCAN with a U missed measured ones by 0.5 eV on average, and was about as often too wide as too narrow.", "r²SCAN+U can choose the wrong magnetic order, or give one to a crystal that really has none.", "With a U, an order of the d orbitals can distort a crystal far more than it really does."], "caution": "Some of these results are doubtful; see the notes after them.", "structure": {"cell": {"a": 5.489, "b": 5.523, "c": 12.349, "alpha": 102.62, "beta": 102.44, "gamma": 91.4}, "sites": [["Sr", "1a", 0, 0, 0], ["Sr", "1a", 0.3182, 0.3299, 0.6659], ["Sr", "1a", 0.6774, 0.6669, 0.3319], ["La", "1a", 0.1796, 0.1629, 0.3323], ["La", "1a", 0.4976, 0.4984, 0.9984], ["La", "1a", 0.806, 0.8233, 0.6659], ["Fe", "1a", 0.2461, 0.747, 0.5001], ["Fe", "1a", 0.4094, 0.9124, 0.8323], ["Fe", "1a", 0.587, 0.0825, 0.1655], ["V", "1a", 0.0871, 0.5816, 0.1659], ["V", "1a", 0.7487, 0.2454, 0.4977], ["V", "1a", 0.914, 0.4121, 0.8334], ["O", "1a", 0.005, 0.5494, 0.9991], ["O", "1a", 0.0105, 0.0148, 0.4787], ["O", "1a", 0.1198, 0.6632, 0.8106], ["O", "1a", 0.1569, 0.5984, 0.3304], ["O", "1a", 0.1931, 0.1992, 0.8525], ["O", "1a", 0.3145, 0.3197, 0.1481], ["O", "1a", 0.3436, 0.8235, 0.1864], ["O", "1a", 0.3455, 0.8784, 0.6659], ["O", "1a", 0.4916, 0.9352, 0.9997], ["O", "1a", 0.4932, 0.4892, 0.5169], ["O", "1a", 0.5142, 0.9839, 0.4799], ["O", "1a", 0.6429, 0.6407, 0.8157], ["O", "1a", 0.6635, 0.2165, 0.3348], ["O", "1a", 0.6964, 0.1755, 0.8532], ["O", "1a", 0.815, 0.3518, 0.144], ["O", "1a", 0.8316, 0.2637, 0.6665], ["O", "1a", 0.8653, 0.8608, 0.1855], ["O", "1a", 0.9753, 0.5204, 0.5218]], "relaxed_in": "r²SCAN+U (U = 2.5 eV on Fe and 1 eV on V)", "starting_structure": "a calculated one from the Materials Project"}, "values": {"gap_slope_with_pressure_meV_per_GPa": -11.8, "gap_slope_with_log_volume_eV": 2.07, "least_direct_gap_slope_with_log_volume_eV": 1.96, "log_moment_slope_with_log_volume": 0.15, "hydrostatic_bulk_modulus_GPa": 175}, "ground_state": {"method": "r²SCAN+U", "program": "dft", "energy_above_hull_meV_per_atom": 34, "band_gap_eV": 1.02, "magnetic_order": "antiferromagnetic"}, "notes_on_the_results": {"notes": ["With 2% less and more volume (steps of 0.02 in ln V), and the shape and atoms relaxed, in the same magnetic order, the pressure changes by +3.60 and −3.40 GPa, which is a bulk modulus of 175 GPa. Each 1% of volume changes a by 0.35%, b by 0.24% and c by 0.41%, and the angles too.", "The r²SCAN+U gap changes by −43 meV when squeezed and by +40 meV when stretched, so dE/d ln V is 2.07 eV and dE/dP is −11.8 meV per GPa.", "The least direct gap changes by −40 meV when squeezed and by +38 meV when stretched, so its dE/d ln V is 1.96 eV and its dE/dP is −11.2 meV per GPa.", "The integral of the spin density's size, which is 0.56 μB per atom, changes by −0.30% when squeezed and by +0.29% when stretched, so d ln m/d ln V is 0.15.", "Its elastic constants didn't settle whether the structure is mechanically stable, and these results are for it with its symmetry kept.", "The remaining notes are on the crystal's structure and ground state.", "The crystal's relaxation began in space group I-4m2 with 30 atoms in the primitive cell, and didn't keep that symmetry.", "The lowest calculated mixture of competing phases rests on the fitted energy of Fe, with which that metal's compounds are usually off by 0.1 eV for each of its atoms, and seldom by over 0.3. Alloys and other metal-rich compounds of Fe are left out in r²SCAN+U, and one of them might lower the mixture."]}, "run_times": {"this_property": ["r²SCAN+U relaxation in a fixed cell, 11 runs (60 atoms, 60 k-points, spin-polarised): from 6.8 min (5 steps) to 13 min (7 steps) on 16 vCPUs (AMD EPYC), summing to 96 min.", "r²SCAN+U single point with band energies, 3 runs (60 atoms, 60 k-points, spin-polarised): from 2.5 min (bands at 27 k-points) to 3.2 min (bands at 47 k-points) on 16 vCPUs (AMD EPYC), summing to 8.8 min.", "Together these used 28 vCPU-hours."]}}